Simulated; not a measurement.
{"formula": "VMo8", "space_group": "I4/mmm", "property": "optical response and colour of a metal", "method": {"name": "r²SCAN", "program": "dft", "known_error": "In our tests on 21 metals, its reflectance near 633 nm missed the measured one by 4 percentage points in the median, but by 19 to 28 in copper, TiN and AuAl₂, and in an earlier test by 38 in VN."}, "notes": ["The spectrum is that of independent particles, without local fields or spin–orbit coupling. The free electrons' damping isn't calculated, but taken as 0.1 eV. The transitions between bands are smeared by 0.1 eV, and their lifetimes, which would smooth peaks and dips, are left out.", "A reflectance is a flat surface's at normal incidence, and the colour is that of its mirror reflection in daylight. They and ε are means over polarisations. The film is free-standing and has that mean ε, and the sunlight is AM1.5G. The sphere is far smaller than the wavelength, and a value for a range is a mean over photon energy.", "The lowest plasmon is taken as the first energy at which ε₁ rises through zero with an ε₂ under 2, or under 5 if that zero is sharp. The strongest peak of energy loss can lie far higher. Over 8 eV ε₁ often grazes zero, so the plasmon can be many eV wide, and another zero could have counted. Its energy hasn't been tested against measurement."], "values": {"unscreened_plasma_energy_of_free_electrons_eV": 7.62, "least_unscreened_plasma_energy_over_polarisations_eV": 7.49, "polarisation_of_plasmon_and_onset": "none, as they are those of the mean ε", "lowest_plasmon_eV": 11.21, "interband_onset_eV": null, "reflectance_percent": {"450 nm": 58, "550 nm": 59, "633 nm": 60, "650 nm": 61}, "permittivity_at_633_nm": {"ε1": -0.94, "ε2": 29}, "interband_ε2": {"0.5 eV": 23, "0.75 eV": 20, "1 eV": 25, "1.25 eV": 29, "1.5 eV": 33, "2 eV": 28, "3 eV": 24, "5 eV": 18}, "plasmonic_quality_−ε1/ε2_at_633_nm": 0.03, "colour_CIELAB": {"L*": 81, "a*": -1, "b*": 1, "C*": 1}, "sunlight_absorbed_by_an_opaque_piece_percent": 34, "daylight_through_a_10_nm_film_percent": 14, "width_of_hyperbolic_range_eV": 0.0, "absorption_of_a_small_sphere_in_water_um2_per_um3": {"400 to 700 nm": 9.3, "700 to 1350 nm": 4.0}, "mean_interband_ε2_from_800_to_2500_nm": 25}, "structure": {"cell": {"a": 9.396, "c": 3.135}, "sites": [["V", "2a", 0, 0, 0], ["Mo", "8h", 0.3345, 0.3345, 0], ["Mo", "8i", 0.3319, 0, 0]], "relaxed_in": "r²SCAN", "starting_structure": "a calculated one from the Open Quantum Materials Database"}, "ground_state": {"method": "r²SCAN", "program": "dft", "energy_above_hull_meV_per_atom": 5, "magnetic_order": "none"}, "notes_on_the_results": {"notes": ["The free electrons' plasma energy is 7.62 eV (7.5 across c and 7.9 along c). The mean ε₁ first rises through zero at 2.02 eV, but with an ε₂ of 29 that is too damped to count as a plasmon. The lowest zero that is sharp, or has little loss, is the plasmon at 11.21 eV.", "Up to 8 eV, the mean ε₂ of the transitions between bands has local peaks of 34 at 1.6 eV and 5.0 at 7.8 eV. It is already over 1 at 0.3 eV, the lowest energy that is looked at, so no onset is given. A clear window, in which it stays under 1 just above the plasmon, is looked for only where the plasmon lies under 5 eV.", "The absorption of a small sphere of it in water has no strong, clear peak between 0.5 and 5 eV, but rises to 22 μm² per μm³ by 5 eV. The sphere's plasmon needs ε₁ near −3.5 and a small ε₂.", "From 1.48 eV to 1.64 eV, ε₁ is negative for one polarisation and positive for another, and that is the widest of several such stretches. But to count as hyperbolic it has to be larger in size than ε₂ in both, and no such range is 0.05 eV wide. Within that stretch it comes nearest at 1.56 eV, where ε is −2.8 + 34i across c and 0.39 + 36i along c."]}, "run_times": {"this_property": ["r²SCAN single point with independent-particle optics (9 atoms, 648 k-points, 88 empty bands): 20 min on 4 vCPUs (AMD EPYC)."]}}